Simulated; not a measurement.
{"formula": "Ba2GeSe2S2", "space_group": "P2_1/m", "property": "phonon spectrum", "method": {"name": "harmonic phonons by finite displacements in r²SCAN+rVV10", "program": "Our DFT code for the forces and phonopy 4.13 for the interpolation, with our own scripts for the force constants and sums", "known_error": "In our tests of r²SCAN, 11 of 136 crystals with a measured structure had an imaginary mode, and in 7 crystals whose lowest mode was at 20i to 73i cm⁻¹, VASP's lay within 9 cm⁻¹ of it."}, "notes": ["The force constants are from frozen waves at 8 distinct wavevectors, on a superlattice that is at least 13 Å across.", "The LO–TO splitting is from Born charges and ε∞ found by perturbation theory in our DFT code with r²SCAN.", "The optical frequencies at Γ are without the shift of the longitudinal modes.", "The zone's boundary is listed only where a wave doubles the cell.", "The dispersion's lines are in the reciprocal axes of the conventional cell, and run from Γ up to the wave that doubles the primitive cell. A point with * is interpolated, which is least sure for the lowest branches, and can make a real mode imaginary. At ζ = 0 the longitudinal modes have their shift for that direction.", "A negative frequency is an imaginary one.", "Wavevectors q are in the reciprocal axes of the conventional cell.", "The remaining notes are on the crystal's structure and ground state.", "The gap in r²SCAN+rVV10 is typically 20 to 30% too narrow, by our tests."], "caution": "Some of these results are doubtful; see the notes after them.", "values": {"has_imaginary_modes": true, "most_imaginary_frequency_cm-1": -14, "most_imaginary_at": "q = (1/2, 0, 1/2)", "highest_frequency_cm-1": 412, "optical_frequencies_at_gamma_cm-1": [-4, 37, 46, 49, 59, 65, 67, 68, 75, 82, 82, 89, 99, 100, 100, 102, 106, 107, 113, 118, 127, 131, 137, 140, 155, 158, 159, 174, 176, 202, 206, 272, 272, 289, 291, 354, 367, 384, 385], "highest_longitudinal_frequency_at_gamma_cm-1": 412, "frequencies_at_zone_boundary_cm-1": {"q = (1/2, 0, 1/2)": [-14, 25, 31, 37, 41, 41, 45, 49, 63, 65, 79, 80, 84, 85, 88, 89, 101, 102, 106, 108, 114, 116, 122, 127, 128, 136, 141, 153, 155, 163, 179, 188, 203, 209, 271, 273, 290, 292, 357, 364, 389, 403], "q = (1/2, 0, 0)": [14, 19, 36, 39, 50, 51, 55, 57, 59, 65, 71, 76, 81, 83, 83, 92, 97, 97, 106, 110, 113, 115, 121, 129, 132, 136, 142, 150, 154, 161, 183, 184, 207, 213, 271, 272, 290, 292, 363, 364, 392, 396], "q = (0, 0, 1/2)": [31, 32, 34, 41, 41, 46, 49, 53, 57, 67, 72, 72, 83, 84, 89, 89, 94, 100, 102, 104, 120, 122, 124, 125, 132, 136, 141, 154, 158, 158, 174, 176, 208, 210, 272, 272, 288, 292, 355, 373, 390, 400], "q = (0, 1/2, 0)": [32, 32, 46, 46, 48, 48, 59, 59, 63, 63, 80, 80, 86, 86, 94, 94, 100, 100, 102, 102, 124, 124, 128, 128, 136, 136, 145, 145, 162, 162, 173, 173, 203, 203, 268, 268, 301, 301, 358, 358, 383, 383], "q = (0, 1/2, 1/2)": [32, 32, 46, 46, 51, 51, 61, 61, 67, 67, 75, 75, 91, 91, 94, 94, 97, 97, 104, 104, 120, 120, 130, 130, 141, 141, 142, 142, 158, 158, 172, 172, 203, 203, 268, 268, 298, 298, 359, 359, 387, 387], "q = (1/2, 1/2, 0)": [34, 34, 48, 48, 55, 55, 59, 59, 67, 67, 77, 77, 82, 82, 92, 92, 102, 102, 103, 103, 123, 123, 129, 129, 136, 136, 143, 143, 157, 157, 181, 181, 204, 204, 267, 267, 300, 300, 359, 359, 389, 389], "q = (1/2, 1/2, 1/2)": [38, 38, 49, 49, 55, 55, 61, 61, 64, 64, 76, 76, 82, 82, 85, 85, 106, 106, 108, 108, 122, 122, 126, 126, 134, 134, 147, 147, 156, 156, 181, 181, 204, 204, 268, 268, 300, 300, 357, 357, 391, 391]}, "dispersion_cm-1": {"(ζ, 0, 0)": {"ζ = 0": [-4, 0, 0, 0, 37, 46, 49, 59, 67, 68, 68, 75, 82, 82, 89, 100, 100, 102, 103, 107, 112, 118, 122, 131, 132, 137, 140, 155, 159, 159, 176, 182, 202, 218, 272, 273, 289, 291, 354, 371, 385, 398], "ζ = 5/24*": [-7, 12, 27, 29, 36, 47, 54, 55, 66, 67, 69, 73, 81, 81, 86, 97, 98, 100, 104, 109, 112, 119, 122, 130, 132, 137, 141, 155, 155, 160, 178, 184, 203, 216, 271, 274, 290, 291, 356, 369, 386, 399], "ζ = 1/4*": [-6, 14, 32, 34, 35, 47, 52, 56, 65, 67, 69, 74, 81, 81, 85, 97, 97, 99, 105, 110, 112, 119, 121, 130, 132, 137, 141, 154, 155, 160, 179, 184, 204, 216, 271, 273, 290, 291, 357, 369, 387, 399], "ζ = 1/2": [14, 19, 36, 39, 50, 51, 55, 57, 59, 65, 71, 76, 81, 83, 83, 92, 97, 97, 106, 110, 113, 115, 121, 129, 132, 136, 142, 150, 154, 161, 183, 184, 207, 213, 271, 272, 290, 292, 363, 364, 392, 396]}, "(0, ζ, 0)": {"ζ = 0": [0, 0, 0, 37, 46, 49, 59, 60, 65, 67, 68, 75, 82, 82, 89, 99, 100, 102, 106, 107, 107, 113, 118, 127, 131, 137, 155, 158, 158, 159, 174, 176, 202, 206, 272, 272, 291, 306, 354, 367, 384, 385], "ζ = 1/4*": [14, 24, 35, 42, 49, 51, 57, 61, 63, 66, 74, 76, 80, 91, 91, 96, 98, 100, 103, 107, 114, 115, 125, 127, 135, 136, 151, 155, 159, 161, 174, 174, 202, 205, 269, 270, 295, 305, 355, 364, 383, 384], "ζ = 1/2": [32, 32, 46, 46, 48, 48, 59, 59, 63, 63, 80, 80, 86, 86, 94, 94, 100, 100, 102, 102, 124, 124, 128, 128, 136, 136, 145, 145, 162, 162, 173, 173, 203, 203, 268, 268, 301, 301, 358, 358, 383, 383]}, "(0, 0, ζ)": {"ζ = 0": [-4, 0, 0, 0, 37, 46, 49, 59, 67, 67, 68, 75, 82, 82, 89, 100, 100, 101, 102, 107, 111, 118, 123, 131, 136, 137, 140, 155, 159, 160, 174, 176, 202, 216, 272, 272, 289, 291, 354, 377, 385, 402], "ζ = 1/4*": [17, 21, 21, 35, 40, 42, 54, 55, 58, 61, 70, 77, 82, 85, 89, 94, 97, 102, 103, 103, 116, 120, 124, 129, 133, 137, 141, 155, 159, 159, 174, 176, 204, 214, 272, 272, 289, 291, 354, 375, 388, 401], "ζ = 1/2": [31, 32, 34, 41, 41, 46, 49, 53, 57, 67, 72, 72, 83, 84, 89, 89, 94, 100, 102, 104, 120, 122, 124, 125, 132, 136, 141, 154, 158, 158, 174, 176, 208, 210, 272, 272, 288, 292, 355, 373, 390, 400]}}, "density_of_states": {"bin_width_cm-1": 25, "percent_of_modes": [2, 11, 13, 15, 12, 12, 7, 4, 5, 0, 5, 4, 0, 0, 5, 4, 0], "percent_imaginary": 0.1}, "mean_frequency_cm-1": null, "zero_point_energy_meV_per_atom": null, "vibrational_entropy_J_per_K_mol_atoms": null, "isochoric_heat_capacity_J_per_K_mol_atoms": null}, "structure": {"cell": {"a": 6.668, "b": 7.05, "c": 9.115, "beta": 109.85}, "sites": [["Ba", "2e", 0.1761, 0.25, 0.4079], ["Ba", "2e", 0.2943, 0.25, 0.9603], ["Ge", "2e", 0.7007, 0.25, 0.7809], ["Se", "4f", 0.4759, 0.513, 0.7143], ["S", "2e", 0.8575, 0.25, 0.0404], ["S", "2e", 0.9224, 0.25, 0.6478]], "relaxed_in": "r²SCAN+rVV10", "starting_structure": "a calculated one from the Open Quantum Materials Database"}, "ground_state": {"method": "r²SCAN+rVV10", "program": "our DFT code", "energy_above_hull_meV_per_atom": 36, "magnetic_order": "none"}, "notes_on_the_results": {"notes": ["There are imaginary modes at 2 of the 8 wavevectors that were calculated. The lowest calculated mode is 14i cm⁻¹ at q = (1/2, 0, 1/2). It has 48% of its kinetic energy on S, 29% on Se and 14% on Ge. S moves furthest. So the crystal would probably distort at 0 K, unless zero-point motion prevents it. Heat can make such a structure stable, which harmonic phonons can't show.", "The sums over the modes don't count as values, since they need every mode to be real. With every imaginary mode taken as a real one of the same size, the sums over the zone give a mean frequency of 147 cm⁻¹, a zero-point energy of 27.3 meV per atom, and at 298 K an entropy of 40.2 and a heat capacity of 23.5 J/(K·mol of atoms). The lowest gap in the spectrum runs from 163 to 172 cm⁻¹.", "The remaining notes are on the crystal's structure and ground state.", "The crystal lies 36 meV per atom above another structure of this formula, one from OQMD in space group P2_1/m too but with its atoms arranged differently."]}, "run_times": {"this_property": ["Our DFT code, r²SCAN+rVV10 single point, 110 runs: from 13 s (14 atoms, 96 k-points) to 73 s (28 atoms, 48 k-points) on 16 vCPUs (Intel Xeon), summing to 86 min.", "Our DFT code, r²SCAN DFPT permittivity and Born charges with their ground state (14 atoms, 40 k-points, 90-point k-mesh for the density and further k-points of its own for the field's response): 2.4 min on 16 vCPUs (Intel Xeon).", "phonopy, phonon spectrum and thermal properties from given force constants (14 atoms): 4 s on 4 vCPUs (AMD EPYC).", "phonopy, phonon density of states from given force constants (14 atoms): 2 s on 4 vCPUs (AMD EPYC).", "phonopy, phonon dispersion from given force constants (14 atoms): 1 s on 4 vCPUs (AMD EPYC).", "Together these used 24 vCPU-hours."]}}